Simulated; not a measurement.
{"formula": "Y3Rh4P4", "space_group": "Immm", "property": "plasma frequency and Fermi velocity", "method": {"name": "r²SCAN", "program": "The DFT code and BoltzTraP2 26.3.1", "known_error": "In our tests on 28 metals, its plasma frequencies missed the measured ones by 13% in the median and were mostly too high, most of all in the magnets Fe and FeSn, at 1.7 and 2.6 times the measured."}, "notes": ["BoltzTraP2 interpolated the bands from 1483 irreducible k-points. The sums over the Fermi surface are at 300 K, without spin–orbit coupling. The plasma frequency is Drude's, unscreened. All electrons are taken to have one mean free path λ, which isn't calculated. Correlations that make electrons heavier are left out."], "structure": {"cell": {"a": 3.957, "b": 6.93, "c": 13.188}, "sites": [["Y", "2a", 0, 0, 0], ["Y", "4j", 0.5, 0, 0.3785], ["Rh", "8l", 0, 0.2983, 0.3233], ["P", "4h", 0, 0.2086, 0.5], ["P", "4i", 0, 0, 0.2199]], "relaxed_in": "r²SCAN", "starting_structure": "a calculated one from the Alexandria database"}, "values": {"plasma_frequency_eV": 2.76, "rms_fermi_velocity_1e5_m_per_s": 3.57, "resistivity_times_mean_free_path_1e-16_ohm_m2": 25.0, "lowest_plasma_frequency_eV": 1.9, "highest_plasma_frequency_eV": 3.51, "resistivity_times_mean_free_path_along_best_axis_1e-16_ohm_m2": 16.3, "resistivity_times_mean_free_path_along_worst_axis_1e-16_ohm_m2": 42.7}, "ground_state": {"method": "r²SCAN", "program": "dft", "energy_above_hull_meV_per_atom": 75, "magnetic_order": "none"}, "notes_on_the_results": {"notes": ["The plasma frequency is 3.51 eV along a, 2.62 along c and 1.90 along b, with a root mean square of 2.76. On their own k-mesh, these sums have 0.38 states per eV and atom at the Fermi level.", "The resistivity times λ is 16.3 × 10⁻¹⁶ Ω m² along a, 28.4 along c and 42.7 along b, with a harmonic mean of 25.0."]}, "run_times": {"this_property": ["r²SCAN single point with band energies, 7 runs (11 atoms, 240 k-points): from 8 s (bands at 77 k-points) to 31 s (bands at 1,483 k-points) on 16 vCPUs (AMD EPYC), summing to 1.8 min.", "BoltzTraP2, band interpolation and Boltzmann transport, 4 runs (11 atoms): from 4 s (4 bands, 77 irreducible k-points) to 17 s (5 bands, 1,483 irreducible k-points) on 4 vCPUs (AMD EPYC), summing to 29 s.", "Together these used 31 vCPU-minutes."]}}